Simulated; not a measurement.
{"formula": "Ag2Al5", "space_group": "R-3m", "property": "plasma frequency and Fermi velocity", "method": {"name": "r²SCAN", "program": "The DFT code and BoltzTraP2 26.3.1", "known_error": "In our tests on 28 metals, its plasma frequencies missed the measured ones by 13% in the median and were mostly too high, most of all in the magnets Fe and FeSn, at 1.7 and 2.6 times the measured."}, "notes": ["BoltzTraP2 interpolated the bands from 1500 irreducible k-points. The sums over the Fermi surface are at 300 K, without spin–orbit coupling. The plasma frequency is Drude's, unscreened. All electrons are taken to have one mean free path λ, which isn't calculated. Correlations that make electrons heavier are left out."], "structure": {"cell": {"a": 2.901, "c": 46.973}, "sites": [["Ag", "6c", 0, 0, 0.4286], ["Al", "3a", 0, 0, 0], ["Al", "6c", 0, 0, 0.1428], ["Al", "6c", 0, 0, 0.2858]], "relaxed_in": "r²SCAN", "starting_structure": "a calculated one from the Alexandria database"}, "values": {"plasma_frequency_eV": 7.82, "rms_fermi_velocity_1e5_m_per_s": 10.5, "resistivity_times_mean_free_path_1e-16_ohm_m2": 9.18, "lowest_plasma_frequency_eV": 7.55, "highest_plasma_frequency_eV": 7.95, "resistivity_times_mean_free_path_along_best_axis_1e-16_ohm_m2": 8.86, "resistivity_times_mean_free_path_along_worst_axis_1e-16_ohm_m2": 9.91}, "ground_state": {"method": "r²SCAN", "program": "dft", "energy_above_hull_meV_per_atom": 13, "magnetic_order": "none"}, "notes_on_the_results": {"notes": ["The plasma frequency is 7.95 eV in the ab plane and 7.55 along c, with a root mean square of 7.82. On their own k-mesh, these sums have 0.34 states per eV and atom at the Fermi level.", "The resistivity times λ is 8.86 × 10⁻¹⁶ Ω m² in the ab plane and 9.91 along c, with a harmonic mean of 9.18."]}, "run_times": {"this_property": ["r²SCAN single point with band energies, 2 runs (7 atoms, 392 k-points): 9 s (bands at 70 k-points) and 17 s (bands at 228 k-points) on 4 vCPUs (AMD EPYC).", "r²SCAN single point with band energies, 5 runs (7 atoms, 392 k-points): from 7 s (bands at 504 k-points) to 14 s (bands at 1,500 k-points) on 16 vCPUs (AMD EPYC), summing to 45 s.", "BoltzTraP2, band interpolation and Boltzmann transport, 4 runs (7 atoms): from 7 s (6 bands, 504 irreducible k-points) to 18 s (6 bands, 1,500 irreducible k-points) on 4 vCPUs (AMD EPYC), summing to 51 s.", "Together these used 17 vCPU-minutes."]}}